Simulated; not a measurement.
{"formula": "BaCu2O3", "space_group": "Cmmm", "property": "magnetic ground state among collinear orders", "method": {"name": "r²SCAN", "program": "dft", "known_error": "On insulators without a U in our tests, it told rightly whether a magnet has a net moment or is an antiferromagnet in 124 of 135, missed measured ordered moments by 0.4 μB on average, and gave an order to 9 of 22 that really have none."}, "notes": ["The moments are spins alone, and a site's is that within a sphere whose radius is about 0.4 of its atom's shortest bond.", "A label such as O2 counts that element's sites, in the structure's order."], "caution": "Some of these results are doubtful; see the notes after them.", "structure": {"cell": {"a": 3.969, "b": 11.589, "c": 3.894}, "sites": [["Ba", "2a", 0, 0, 0], ["Cu", "4j", 0, 0.3357, 0.5], ["O", "2c", 0.5, 0, 0.5], ["O", "4j", 0, 0.1736, 0.5]], "relaxed_in": "r²SCAN", "starting_structure": "a calculated one, made by putting other elements into a structure from the Materials Project or the Crystallography Open Database and relaxing it with the learned potential PET-OMat"}, "values": {"magnetic_order": "antiferromagnetic", "kind_of_order_is_decided_in_this_method": true, "net_moment_μB_per_formula_unit": 0.0, "site_moments_μB": {"Cu": [0.5, -0.5], "O2": [0.07, -0.07]}, "list_of_orders": [{"order": "the ground state's order (spins opposed in half of the Cu–Cu pairs at 2.81 Å, all at 3.80 Å, all at 3.90 Å and all at 3.98 Å)", "energy_meV_per_magnetic_atom": -98}, {"order": "spins opposed in half of the Cu–Cu pairs at 2.81 Å, all at 3.80 Å, none at 3.90 Å and all at 3.98 Å", "energy_meV_per_magnetic_atom": -98}, {"order": "spins opposed in half of the Cu–Cu pairs at 2.81 Å, none at 3.80 Å, all at 3.90 Å and all at 3.98 Å", "energy_meV_per_magnetic_atom": -63}, {"order": "spins opposed in half of the Cu–Cu pairs at 2.81 Å, none at 3.80 Å, none at 3.90 Å and all at 3.98 Å", "energy_meV_per_magnetic_atom": -63}, {"order": "parallel spins (0.3 μB on Cu)", "energy_meV_per_magnetic_atom": 0}]}, "ground_state": {"method": "r²SCAN", "program": "dft", "energy_above_hull_meV_per_atom": 11}, "notes_on_the_results": {"notes": ["By their coarse meshes of k-points, the list's energies can be several meV off.", "Spins are opposed in half of the Cu–Cu pairs at 2.81 Å and in all at 3.81 Å. The pairs that O bridges at over 140° are Cu–O–Cu at 3.81 Å (180°) and 3.97 Å (174°), all opposed.", "This is the lowest state found from 13 collinear starts. The list's distances and energies, per Cu, are from rougher runs with fewer k-points, on the structure relaxed from parallel spins. With the two compared states relaxed and with the full k-points, this state lies 99 meV per Cu below parallel spins. The list leaves out further states, from −3.0 up. In the list, the state at 0 is a metal.", "Without a U, the gap in r²SCAN of a compound with moments on an open d shell can be several times too narrow."]}}